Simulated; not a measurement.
{"material": "Pm-3m ZrRu(110) on P-6m2 LiPd(10-10)", "family": "joints between two conductors", "design": {"substrate": "LiPd", "film": "ZrRu", "fit": 1}, "method": "One abrupt interface between two stoichiometric slabs in vacuum, at 0 K, with the film strained to the substrate. Indices are on the axes of each space group's standard setting. Each crystal was relaxed beforehand in r²SCAN+rVV10 in VASP. The learned potential PET-MAD ranked its faces and endings, and with D3 chose the arrangement, and but for magnetic metals and some other magnets set the film's thinning and inner displacements and each slab's far face, which DFT holds as they are. r²SCAN+rVV10 in our DFT code (PAW, 480 eV, dipole correction) relaxed up to 6 Å on each side of the interface, and the same atoms of each slab alone, for up to three pairs of endings. The values are those of the pair with the highest work of separation less the cost of its two cuts, which is the potential's less what the bare slabs gain in DFT.", "check_against_measurements": {"summary": "The works were compared with published values for 30 pairs. The 6 pairs of solid elements, whose values rest on estimated surface energies, were 0.27 J/m² off (root mean square), but the 24 of a metal on a carbide, nitride or boride, mostly measured as liquid drops and then raised by 28% (the median by which the solid metals' calculated surface energies exceed their liquids' measured surface tensions), were 1.3 J/m² too high on average, and their differences hardly beat predicting none (1.15 against 1.26 J/m²). The work functions of 41 faces, nearly all of elements, were 0.31 eV off, and 0.11 eV too low on average. Works between other compounds, and the distance, are unchecked. About a fifth of the library was added after this comparison: most of its magnets, ordered alloys and semimetals, every crystal of over 24 atoms, and those with Pr, Nd or a noble gas.", "properties": {"work of separation": {"bar": "missed, with an error in a change of 1.18 J/m², against a bar of 0.45 and 1.44 for predicting no change", "least_change_taken_as_resolved": "1.45 J/m²"}, "contact potential": {"bar": "missed, with an error in a change of 0.41 eV, against a bar of 0.30 and 0.82 for predicting no change", "least_change_taken_as_resolved": "0.45 eV"}}}, "warnings": ["Nothing tests how far the two crystals would react in time, or whether this interface could be grown. Other faces, endings or oxygen contents can give very different values."], "substrate": {"formula": "LiPd", "space_group": "P-6m2", "lattice_lengths_A": [2.76, 2.76, 4.127], "face": "(10-10)", "cells_in_the_ending": 1, "outer_planes_before_relaxing": "Pd, Li at 0.8 Å, Pd at 2.4 Å", "on_the_relaxed_bare_face": "each element's outermost atom lies at a depth of 0.0 Å for Pd and 0.4 Å for Li", "bare_work_function_eV": 4.58}, "film": {"formula": "ZrRu", "space_group": "Pm-3m", "lattice_lengths_A": [3.254, 3.254, 3.254], "face": "(110)", "cells_in_the_ending": 1, "outer_planes_before_relaxing": "ZrRu, ZrRu at 2.3 Å", "on_the_relaxed_bare_face": "each element's outermost atom lies at a depth of 0.0 Å for Zr and 0.2 Å for Ru", "note": "The lattice lengths are the unstrained crystal's, and the bare levels the strained film's.", "bare_work_function_eV": 4.27}, "fit": "3 cells of ZrRu(110) on 4 of LiPd(10-10), with [1-11] along [1-210], in 45.6 Å² and 70 atoms; the film is strained by +3.6% and −2.1% in the plane and −0.3% along its normal", "values": {"work_of_separation_J_per_m2": 3.6, "shortest_distance_across_A": 2.6, "contact_potential_eV": -0.31}, "standard_errors": {}, "definitions": {"work_of_separation_J_per_m2": "The energy to part the interface into two relaxed slabs, with the film still strained.", "shortest_distance_across_A": "The shortest distance between an atom of the substrate and one of the film.", "contact_potential_eV": "The film's work function less the substrate's, on the bare faces that join."}, "search": ["the learned potential PET-MAD, with D3's dispersion, relaxed 32 placings, and has a work of separation of 3.96 J/m² for this one", "LiPd ends, before relaxing and in one cell of its face, in Pd, Li at 0.8 Å, Pd at 2.4 Å", "ZrRu ends, before relaxing and in one cell of its face, in ZrRu, ZrRu at 2.3 Å"], "other_endings": [], "bonding": "shortest distance across 2.60 Å (Zr–Pd, the film's atom first); contacts within 1.17 times their covalent radii and 0.7 Å of both atoms' shortest: Zr–Pd 13.2 per nm² at 2.60–2.85 Å, Ru–Pd 13.2 per nm² at 2.70–2.96 Å, Zr–Li 8.8 per nm² at 3.06–3.12 Å, Ru–Li 4.4 per nm² at 3.16–3.17 Å", "structure": {"cell_A": [[5.52, 0.0, 0.0], [0.0, 8.255, 0.0], [0.0, 0.0, 35.84]], "symbols": "Li Pd Li Pd Li Pd Li Pd Li Pd Li Pd Li Pd Li Pd Li Pd Li Pd Li Pd Li Pd Li Pd Li Pd Li Pd Li Pd Li Pd Li Pd Li Pd Li Pd Zr Ru Zr Ru Zr Ru Zr Ru Zr Ru Zr Ru Zr Ru Zr Ru Zr Ru Zr Ru Zr Ru Zr Ru Zr Ru Zr Ru Zr Ru", "substrate_atoms": 40, "positions_from_the_learned_potential_A": [[2.75, 8.25, 7.02], [1.37, 2.06, 7.98], [1.38, 8.25, 9.5], [2.76, 2.06, 10.34], [2.76, 0.0, 11.91], [1.36, 2.07, 12.71], [1.38, 0.01, 14.35], [2.7, 2.05, 15.07], [5.52, 8.23, 16.89], [1.24, 2.18, 17.41], [2.75, 4.12, 7.02], [1.37, 6.19, 7.98], [1.38, 4.13, 9.5], [2.76, 6.19, 10.34], [2.76, 4.13, 11.91], [1.41, 6.19, 12.71], [1.38, 4.13, 14.31], [2.83, 6.2, 15.08], [5.5, 4.13, 16.67], [1.52, 6.11, 17.41], [5.51, 8.25, 7.02], [4.13, 2.06, 7.98], [4.14, 8.25, 9.5], [5.52, 2.06, 10.34], [5.52, 0.0, 11.91], [4.12, 2.06, 12.71], [4.14, 0.01, 14.36], [5.45, 2.07, 15.08], [2.77, 0.06, 16.89], [3.98, 2.23, 17.47], [5.51, 4.12, 7.02], [4.13, 6.19, 7.98], [4.14, 4.13, 9.5], [5.52, 6.19, 10.34], [5.52, 4.13, 11.91], [4.17, 6.2, 12.71], [4.14, 4.13, 14.28], [0.06, 6.22, 15.07], [2.78, 4.15, 16.65], [4.3, 6.05, 17.47], [3.23, 6.9, 28.82], [0.48, 6.89, 28.57], [5.07, 5.52, 26.51], [4.15, 0.01, 26.49], [3.23, 6.89, 24.18], [0.47, 6.89, 24.18], [5.07, 5.51, 21.84], [4.15, 0.01, 21.93], [3.15, 6.97, 19.61], [0.39, 6.88, 19.72], [5.07, 1.4, 28.82], [2.32, 1.39, 28.57], [1.39, 0.02, 26.51], [0.47, 2.76, 26.49], [5.07, 1.39, 24.18], [2.31, 1.39, 24.18], [1.39, 0.01, 21.91], [0.48, 2.76, 21.86], [5.15, 1.32, 19.61], [2.4, 1.4, 19.72], [1.39, 4.15, 28.82], [4.16, 4.14, 28.57], [3.23, 2.77, 26.51], [2.31, 5.51, 26.49], [1.39, 4.14, 24.18], [4.15, 4.14, 24.18], [3.23, 2.78, 21.85], [2.3, 5.52, 21.86], [1.4, 4.14, 19.42], [4.15, 4.14, 19.65]], "relaxed_positions_A": [[2.75, 8.25, 7.02], [1.37, 2.06, 7.98], [1.38, 8.25, 9.5], [2.76, 2.06, 10.34], [2.76, 0.0, 11.91], [1.35, 2.06, 12.73], [1.38, 0.0, 14.37], [2.71, 2.04, 15.1], [5.51, 8.23, 16.94], [1.26, 2.17, 17.48], [2.75, 4.12, 7.02], [1.37, 6.19, 7.98], [1.38, 4.13, 9.5], [2.76, 6.19, 10.34], [2.76, 4.13, 11.91], [1.41, 6.19, 12.73], [1.38, 4.13, 14.34], [2.82, 6.19, 15.11], [5.49, 4.12, 16.73], [1.51, 6.1, 17.48], [5.51, 8.25, 7.02], [4.13, 2.06, 7.98], [4.14, 8.25, 9.5], [5.52, 2.06, 10.34], [5.52, 0.0, 11.91], [4.12, 2.06, 12.73], [4.14, 0.0, 14.38], [5.47, 2.07, 15.11], [2.78, 0.04, 16.94], [4.01, 2.19, 17.49], [5.51, 4.12, 7.02], [4.13, 6.19, 7.98], [4.14, 4.13, 9.5], [5.52, 6.19, 10.34], [5.52, 4.13, 11.91], [4.16, 6.2, 12.73], [4.14, 4.13, 14.32], [0.06, 6.22, 15.1], [2.8, 4.15, 16.72], [4.28, 6.08, 17.49], [3.23, 6.9, 28.85], [0.47, 6.89, 28.61], [5.07, 5.52, 26.55], [4.15, 0.01, 26.53], [3.23, 6.89, 24.22], [0.47, 6.89, 24.22], [5.06, 5.5, 21.89], [4.15, 0.01, 21.99], [3.14, 6.95, 19.66], [0.36, 6.9, 19.79], [5.07, 1.4, 28.85], [2.31, 1.39, 28.61], [1.39, 0.02, 26.55], [0.47, 2.76, 26.53], [5.07, 1.39, 24.22], [2.31, 1.39, 24.22], [1.39, 0.01, 21.96], [0.48, 2.76, 21.93], [5.15, 1.33, 19.66], [2.42, 1.38, 19.79], [1.39, 4.15, 28.85], [4.15, 4.14, 28.61], [3.23, 2.77, 26.55], [2.31, 5.51, 26.53], [1.39, 4.14, 24.22], [4.15, 4.14, 24.22], [3.24, 2.78, 21.89], [2.29, 5.52, 21.93], [1.39, 4.14, 19.5], [4.15, 4.14, 19.72]], "largest_force_eV_per_A": 0.018}, "run_times": ["structure search with the learned potential PET-MAD and D3 (70 atoms): 97 s on 16 vCPUs (AMD EPYC).", "r²SCAN+rVV10 relaxation of a slab in our DFT code, 3 runs (30 to 70 atoms): 67 to 179 s each on 16 vCPUs (Intel Xeon).", "r²SCAN+rVV10 single point of a slab in our DFT code, 3 runs (30 to 70 atoms): 33 to 140 s each on 16 vCPUs (Intel Xeon)."]}